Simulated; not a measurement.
{"formula": "Sc2GaGe2", "space_group": "Immm", "property": "electric field gradients and quadrupole couplings", "method": {"name": "r²SCAN", "program": "dft", "known_error": "In our tests on 74 crystals, 83 quadrupole couplings of various elements lay typically 10% from the measured ones, and within 25% four times in five, though small ones can be far off."}, "notes": ["The gradients are for atoms at rest. Vzz is the tensor's principal value of largest size. A coupling is the size of eQVzz/h, for the isotope's tabulated quadrupole moment Q (Stone, IAEA, INDC(NDS)-0833, 2021)."], "caution": "Some of these results are doubtful; see the notes after them.", "values": {"sites": {"Sc": {"Vzz_1e21_V_per_m2": -1.26, "asymmetry": 0.58, "isotope": "45Sc", "quadrupole_coupling_size_MHz": 6.71, "highest_NQR_line_MHz": 1.39}, "Ga": {"Vzz_1e21_V_per_m2": 6.55, "asymmetry": 0.99, "isotope": "69Ga", "quadrupole_coupling_size_MHz": 27.1, "highest_NQR_line_MHz": 15.6}, "Ge": {"Vzz_1e21_V_per_m2": -10.7, "asymmetry": 0.89, "isotope": "73Ge", "quadrupole_coupling_size_MHz": 50.9, "highest_NQR_line_MHz": 7.91}}}, "structure": {"cell": {"a": 3.892, "b": 5.958, "c": 8.01}, "sites": [["Sc", "4i", 0, 0, 0.2835], ["Ga", "2b", 0, 0.5, 0.5], ["Ge", "4g", 0, 0.2911, 0]], "relaxed_in": "r²SCAN", "starting_structure": "a calculated one from the Alexandria database"}, "ground_state": {"method": "r²SCAN", "program": "dft", "energy_above_hull_meV_per_atom": 43, "magnetic_order": "none"}, "notes_on_the_results": {"notes": ["By Löwdin's projections, Ga's p orbital along the axis of Vzz holds 0.66 electrons, and the two across it 0.85 each on average. These counts move charge from anions to cations, so they compare only between sites with like neighbours, and to about 0.03 electron. In our tests an imbalance of under 0.2 electron followed the gradient poorly.", "At Sc and Ge, a coarser mesh of k-points may change the gradient by up to a quarter, or by 0.04 × 10²¹ V/m² where it is small.", "Where the asymmetry is near 1, Vzz's sign and axis say little."]}, "run_times": {"this_property": ["r²SCAN single point with electric field gradients (5 atoms, 4,608 k-points): 11 s on 16 vCPUs (AMD EPYC).", "r²SCAN single point with electric field gradients (5 atoms, 2,048 k-points): 20 s on 4 vCPUs (AMD EPYC).", "r²SCAN single point (5 atoms, 1,080 k-points): 18 s on 4 vCPUs (AMD EPYC).", "Together these used 5.5 vCPU-minutes."]}}